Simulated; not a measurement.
{"formula": "K2Ge(IO3)6", "space_group": "R-3", "property": "point defect", "of": {"defect": "interstitial Ge"}, "method": {"name": "r²SCAN supercell at one k-point, searched from several starting structures in PBEsol, corrected for its size, and set against HSE06's band edges", "program": "VASP 6.6.1, with our DFT code for the band edges and the permittivity, and pydefect 0.10.1 for the correction"}, "notes": ["Charges from +4 to 0 were calculated, in a supercell of 54 atoms whose images lie 10.0 Å apart. There, at one mean-value k-point, away from Γ, VASP relaxed 19 defect structures with PBEsol, and then, with r²SCAN, the best at each charge that the defect held. A relaxation stops, often at its first step in the second functional, once it is predicted to gain under 4 meV more in the first or 8 meV in the second, and that gain is counted. One that runs out of steps may have up to 50 meV left. The size correction (after Kumagai and Oba) uses a static permittivity of 11.4 to 13.1 by axis.", "The band edges are HSE06's, by our DFT code, 4.5 eV apart. Aligned by the mean electrostatic potential, HSE06's valence-band top lies 0.61 eV below r²SCAN's, and its conduction-band bottom 0.28 eV above r²SCAN's, whose gap is 3.64 eV with the supercell's settings. These values leave out spin–orbit coupling, which narrows the ground state's gap by 0.05 eV. Unless it is said below, a deep level stays put while those edges move, so its depth changes by that edge's shift.", "Only its likeliest places were calculated, so a lower one may have been missed. Only the nearest neighbours are listed, so longer bonds may be left out.", "The remaining notes are on the crystal's structure and ground state.", "The gap in r²SCAN is typically 20 to 30% too narrow, by our tests."], "caution": "Some of these results are doubtful; see the notes after them.", "structure": {"cell": {"a": 11.167, "c": 11.394}, "sites": [["K", "6c", 0, 0, 0.3244], ["Ge", "3a", 0, 0, 0], ["I", "18f", 0.0208, 0.4104, 0.7742], ["O", "18f", 0.0532, 0.5716, 0.3611], ["O", "18f", 0.0641, 0.5362, 0.1205], ["O", "18f", 0.0794, 0.1556, 0.1013]], "relaxed_in": "r²SCAN", "starting_structure": "a measured one from the Crystallography Open Database"}, "values": {"stable_charges": null, "transition_levels": null, "formation_energy_with_fermi_level_at_valence_band_top_eV": null, "formation_energy_with_fermi_level_in_mid_gap_eV": null}, "ground_state": {"method": "r²SCAN", "program": "our DFT code", "energy_above_hull_meV_per_atom": 0, "magnetic_order": "none"}, "notes_on_the_results": {"notes": ["The defect's levels aren't settled, since at a charge of +3 and +1 the whole cell rearranged. Started from the same rearrangement, the perfect supercell gains nothing that matters in PBEsol, so the rearrangement is the defect's own, and reaches too far for this cell.", "The study goes on without counting those runs of the defect, so none of the numbers below is settled. As the Fermi level rises through the gap, the defect's charge goes from +4 to +2, then 0. (+4/+2) lies 1.29 eV above the valence-band top and 3.24 eV below the conduction-band bottom. It takes more than one electron at once (negative U), and there the charge +3 lies 0.41 eV higher with its electron self-trapped (and its self-interaction taken out). (+2/0) lies 2.90 eV above the valence-band top and 1.63 eV below the conduction-band bottom. It takes more than one electron at once (negative U), and there the charge +1 lies 0.76 eV higher.", "At a charge of +2, it has 5 O at 1.77 to 1.92 Å, and 2 O atoms have moved 1.0 to 1.1 Å off their sites. At a charge of +4, it has 5 O at 1.74 to 2.07 Å, and 2 I atoms have moved 0.8 to 0.9 Å away from it. At a charge of 0, it has 3 O at 1.77 to 1.90 Å, and one I atom has moved 1.4 Å away from it.", "Formation energy, not settled: 5.96 eV with the Fermi level in mid-gap (−1.14 eV at the valence-band top and 7.23 eV at the conduction-band bottom), with a chemical potential, counted from the element at 0 K, of −5.45 eV for Ge, in equilibrium with solid GeO₂ from the Materials Project and solid KIO₃ from the Materials Project. By these energies the crystal can't form from I₂ and O₂ at 1000 K and 1 bar (−1.06 eV for I and −1.10 eV for O), so the growth that needs the least of those gases is taken, whether or not it is the best. Where the energy is below zero, the defect would form until it had moved the Fermi level.", "At a charge of +3 the defect can capture a hole from the valence-band top, which frees 1.70 eV. Its luminescence isn't settled, since its levels aren't, so these numbers are only for information. The atoms then move, by 10.1 amu^½ Å in mass-weighted distance, and give 1.71 eV to phonons, which is more than that, so it gives off no light. Of that relaxation, 0.57 eV is the correction for the cell's size, mostly for the ions' polarisation beyond it. The motion and its forces are only those within the cell. By the forces that set off that motion, the phonons' mean energy is 32 meV, and so the Huang–Rhys factor is 53. The two states' parabolas cross 0.00 eV up, which is the classical barrier to capture without light. Any error in HSE06's gap passes into these energies. This capture is at the level (+4/+3), 1.70 eV above the valence-band top and 2.83 eV below the conduction-band bottom. That isn't among the levels above, since the state at a charge of +3 misses being stable by 0.41 eV where it comes nearest. In that state the electron traps itself. 37% of its orbital is on one I, with 42% in all on four O nearby. The I's 4 bonds to O, of 1.79 to 2.26 Å, lengthen by between 0.01 and 0.67 Å. The I moves 0.30 Å relative to those neighbours. A bond forms between one I and one O, which close from 3.14 to 2.33 Å. A bond breaks between one Ge and one O, which part from 2.07 to 2.98 Å.", "At a charge of +4, +3, +2, +1 and 0 at least one starting structure didn't settle, or rearranged the whole cell, and is left out. No run was made at a negative charge, since the search stops where PBEsol shows no level of the defect's own for more electrons, so such a state isn't ruled out.", "These further numbers aren't settled. States at a charge of +3 and +1 aren't counted, since the whole cell rearranged. If they are counted, then by r²SCAN's own states, at +4, +3, +2, +1 and 0, without the trapped one, (+2/+1) lies 2.12 eV below the conduction-band bottom, (+1/0) lies 1.15 eV below the conduction-band bottom and the uncounted state at a charge of +3 misses being stable by 0.18 eV."], "on_the_method": {"known_error": "This sort of defect wasn't checked systematically, but donors' levels deeper than 0.1 eV were 0.4 eV from measured ones on average, and anion vacancies' 0.6 eV; formation energies were 0.5 eV off for Schottky and Frenkel pairs, nearly all in halides, and a like calculation of neutral oxygen vacancies was 0.8 eV off."}}, "run_times": {"this_property": ["Our DFT code, HSE06 single point with band energies (27 atoms, 3×3×3 k-mesh, bands at 2 k-points): 2.0 min on 16 vCPUs (Intel Xeon).", "Our DFT code, r²SCAN single point with band energies (27 atoms, 54 k-points, bands at 4 k-points): 11 s on 16 vCPUs (Intel Xeon).", "Our DFT code, r²SCAN DFPT Γ-point phonons, permittivity and Born charges with their ground state (27 atoms, 3×3×3 k-mesh, further k-points of its own for the field's response): 81 s on 16 vCPUs (Intel Xeon).", "pydefect, finite-size charge corrections, 24 runs: 1 to 3 s each on 4 vCPUs, summing to 50 s.", "Its runs, timed or not, include those on the perfect crystal, and any on an element, but not those behind its hull of competing phases."]}}